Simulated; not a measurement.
{"formula": "LaRh2Cu2B", "space_group": "Cmm2", "property": "optical response and colour of a metal", "method": {"name": "r²SCAN", "program": "dft", "known_error": "In our tests on 21 metals, its reflectance near 633 nm missed the measured one by 4 percentage points in the median, but by 19 to 28 in copper, TiN and AuAl₂, and in an earlier test by 38 in VN."}, "notes": ["The spectrum is that of independent particles, without local fields or spin–orbit coupling. The free electrons' damping isn't calculated, but taken as 0.1 eV. The transitions between bands are smeared by 0.1 eV, and their lifetimes, which would smooth peaks and dips, are left out.", "A reflectance is a flat surface's at normal incidence, and the colour is that of its mirror reflection in daylight. They and ε are means over polarisations. The film is free-standing and has that mean ε, and the sunlight is AM1.5G. The sphere is far smaller than the wavelength, and a value for a range is a mean over photon energy.", "r²SCAN puts the filled d bands of Cu too high, so any transitions from them begin too low, in a true metal by some tenths of an eV. r²SCAN misplaces the f levels of La, so the transitions from or to them are unreliable.", "The lowest plasmon is taken as the first energy at which ε₁ rises through zero with an ε₂ under 2, or under 5 if that zero is sharp. The strongest peak of energy loss can lie far higher. Over 8 eV ε₁ often grazes zero, so the plasmon can be many eV wide, and another zero could have counted. Its energy hasn't been tested against measurement."], "values": {"unscreened_plasma_energy_of_free_electrons_eV": 3.73, "least_unscreened_plasma_energy_over_polarisations_eV": 2.46, "polarisation_of_plasmon_and_onset": "along c", "lowest_plasmon_eV": 11.81, "interband_onset_eV": null, "reflectance_percent": {"450 nm": 50, "550 nm": 55, "633 nm": 55, "650 nm": 55}, "permittivity_at_633_nm": {"ε1": -0.82, "ε2": 19}, "interband_ε2": {"0.5 eV": 65, "0.75 eV": 49, "1 eV": 45, "1.25 eV": 29, "1.5 eV": 21, "2 eV": 18, "3 eV": 14, "5 eV": 7.4}, "plasmonic_quality_−ε1/ε2_at_633_nm": 0.04, "colour_CIELAB": {"L*": 78, "a*": -2, "b*": 4, "C*": 4}, "sunlight_absorbed_by_an_opaque_piece_percent": 41, "daylight_through_a_10_nm_film_percent": 24, "width_of_hyperbolic_range_eV": 0.0, "absorption_of_a_small_sphere_in_water_um2_per_um3": {"400 to 700 nm": 16, "700 to 1350 nm": 5.3}, "mean_interband_ε2_from_800_to_2500_nm": 40}, "structure": {"cell": {"a": 5.355, "b": 9.438, "c": 7.107}, "sites": [["La", "2a", 0, 0, 0], ["La", "2a", 0, 0, 0.4765], ["Rh", "2b", 0, 0.5, 0.2119], ["Rh", "2b", 0, 0.5, 0.7945], ["Rh", "4c", 0.25, 0.25, 0.1983], ["Cu", "4c", 0.25, 0.25, 0.7881], ["Cu", "4e", 0, 0.3262, 0.5045], ["B", "4e", 0, 0.3388, 0.001]], "relaxed_in": "r²SCAN", "starting_structure": "a calculated one, made by putting other elements into a structure from the Materials Project or the Crystallography Open Database and relaxing it with the learned potential PET-OMat"}, "ground_state": {"method": "r²SCAN", "program": "dft", "energy_above_hull_meV_per_atom": 25, "magnetic_order": "none"}, "notes_on_the_results": {"notes": ["The free electrons' plasma energy is 3.73 eV (2.9 along a, 2.5 along b and 5.3 along c). The plasmon is given for light polarised along c, where the crystal conducts best. With the transitions between bands, the lowest plasmon lies at 11.81 eV, where that polarisation's ε₁ rises through zero and ε₂, with the free electrons' part, is 1.9.", "For light polarised along c, the ε₂ of the transitions between bands is already over 1 at 0.3 eV, the lowest energy that is looked at, so no onset is given. A clear window, in which it stays under 1 just above the plasmon, is looked for only where the plasmon lies under 5 eV.", "At 633 nm, by axis, ε is 2.7 + 19i along a, 2.0 + 21i along b and −7.2 + 17i along c. Depending on the polarisation, it reflects 50% along a, 53% along b and 61% along c, a contrast of 11 points.", "The absorption of a small sphere of it in water has no strong, clear peak between 0.5 and 5 eV, but rises to 68 μm² per μm³ by 5 eV. The sphere's plasmon needs ε₁ near −3.5 and a small ε₂.", "From 1.54 eV to 2.98 eV, ε₁ is negative for one polarisation and positive for another, and that is the widest of several such stretches. But to count as hyperbolic it has to be larger in size than ε₂ in both, and no such range is 0.05 eV wide. Within that stretch it comes nearest at 2.04 eV, where ε is 3.6 + 19i along a, 1.4 + 21i along b and −4.5 + 16i along c."]}, "run_times": {"this_property": ["r²SCAN single point with independent-particle optics (12 atoms, 384 k-points, 187 bands, k·p interpolation between the k-points): 8.0 min on 4 vCPUs (Intel Xeon)."]}}